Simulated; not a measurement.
{"formula": "MnPt3O6", "space_group": "Cmmm", "property": "band gap", "method": {"name": "HSE06, without phonons or spin–orbit coupling, but for the values that name the coupling", "program": "dft", "known_error": "In our tests on 44 magnetic insulators of 3d metals, HSE06 missed the measured gap, mostly an edge of absorption, by 0.7 eV on average, and was usually too wide."}, "notes": ["Whether the gap is direct is judged in the zone of the magnetic cell, which is twice as large as the crystal's primitive cell and folds its bands.", "HSE06 can hold up moments and open a false gap in a compound that is really a metal, as many with one d electron or a mixed valence are.", "That is with the moments along c, and is only an estimate, since a magnet's band edges may be other states in the two methods.", "The remaining notes are on the crystal's structure and ground state.", "r²SCAN+U can choose the wrong magnetic order, or give one to a crystal that really has none."], "values": {"band_gap_eV": 1.26, "gap_type": "indirect, but nearly direct", "least_direct_gap_eV": 1.29, "band_gap_with_spin_orbit_eV": 1.21, "sizes_of_the_largest_moments_within_atomic_spheres_μB": {"Mn": 4.31}}, "structure": {"cell": {"a": 7.153, "b": 10.042, "c": 3.185}, "sites": [["Mn", "2a", 0, 0, 0], ["Pt", "2b", 0.5, 0, 0], ["Pt", "4f", 0.25, 0.25, 0.5], ["O", "4j", 0, 0.1534, 0.5], ["O", "8p", 0.2102, 0.372, 0]], "relaxed_in": "r²SCAN+U (U = 1.7 eV on Mn)", "starting_structure": "a calculated one from the Materials Project"}, "ground_state": {"method": "r²SCAN+U", "program": "dft", "energy_above_hull_meV_per_atom": 0, "band_gap_eV": 0.49, "band_gap_with_spin_orbit_eV": 0.45, "magnetic_order": "antiferromagnetic"}, "notes_on_the_results": {"notes": ["The gap with spin–orbit coupling is HSE06's, less the 0.05 eV that the coupling takes from the gap in r²SCAN+U on this structure."]}, "run_times": {"this_property": ["HSE06 single point with band energies, 2 runs (20 atoms, 36 k-points, spin-polarised): 52 s (bands at 1 k-point) and 61 s (bands at 3 k-points) on 16 vCPUs (AMD EPYC)."]}}